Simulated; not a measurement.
{"formula": "SrZn2As2", "space_group": "P-3m1", "property": "point defect", "of": {"defect": "interstitial As"}, "method": {"name": "r²SCAN supercell at one k-point, searched from several starting structures in PBEsol, corrected for its size, and set against HSE06's band edges", "program": "VASP 6.6.1, with our DFT code for the band edges and the permittivity, and pydefect 0.10.1 for the correction", "known_error": "This sort of defect wasn't checked systematically, but donors' levels deeper than 0.1 eV were 0.4 eV from measured ones on average, and anion vacancies' 0.6 eV; formation energies were 0.5 eV off for Schottky and Frenkel pairs, nearly all in halides, and a like calculation of neutral oxygen vacancies was 0.8 eV off."}, "notes": ["Charges from +3 to −3 were calculated, in a supercell of 50 atoms whose images lie 10.3 Å apart. There, at one mean-value k-point, away from Γ, VASP relaxed 25 defect structures with PBEsol, and then, with r²SCAN, the best at each charge that the defect held. A relaxation stops, often at its first step in the second functional, once it is predicted to gain under 4 meV more in the first or 8 meV in the second, and that gain is counted. One that runs out of steps may have up to 50 meV left. The size correction (after Kumagai and Oba) uses a static permittivity of 17 to 20 by axis."], "caution": "Some of these results are doubtful; see the notes after them.", "values": {"host_band_gap_eV": 1.14, "stable_charges": [1, -1], "further_charges_may_be_stable": true, "transition_levels": [{"charges": "+1/-1", "above_valence_band_eV": 0.55, "below_conduction_band_eV": 0.59}], "formation_energy_with_fermi_level_at_valence_band_top_eV": {"+3": 2.89, "+2": 2.81, "+1": 2.62, "0": 3.24, "-1": 3.73, "-2": 5.73}, "formation_energy_with_fermi_level_in_mid_gap_eV": 3.15, "growth_for_these_energies": {"favours_the_defect": "most", "chemical_potentials_from_elements_at_0_K_eV": {"As": -0.04}, "in_equilibrium_with": ["solid SrAs₃ from the Materials Project", "solid ZnAs₂ from the Materials Project"]}, "opposite_growth": {"chemical_potentials_from_elements_at_0_K_eV": {"As": -1.05}, "in_equilibrium_with": ["solid Sr₄Zn₅₁ from the Materials Project", "solid Sr₂ZnAs₂ (structure by analogy)"], "adds_to_formation_energy_eV": 1.01}, "capture_of_a_carrier": {"charge_before": 0, "captures": "hole", "zero_phonon_line_eV": 0.61, "relaxation_energy_eV": 0.48, "mean_phonon_energy_meV": 15, "huang_rhys_factor": 31.8, "classical_barrier_to_nonradiative_capture_eV": 0.01, "emission_peak_if_radiative_eV": null, "emission_width_at_300_K_eV": null}}, "structure": {"cell": {"a": 4.214, "c": 7.271}, "sites": [["Sr", "1a", 0, 0, 0], ["Zn", "2d", "1/3", "2/3", 0.3713], ["As", "2d", "1/3", "2/3", 0.7278]], "relaxed_in": "r²SCAN", "starting_structure": "a calculated one from the Materials Project"}, "ground_state": {"method": "r²SCAN", "program": "our DFT code", "energy_above_hull_meV_per_atom": 0, "magnetic_order": "none"}, "notes_on_the_results": {"notes": ["Aligned by the mean electrostatic potential, HSE06's valence-band top lies 0.19 eV below r²SCAN's, and its conduction-band bottom 0.24 eV above r²SCAN's, whose gap is 0.71 eV with the supercell's settings. Unless it is said below, a deep level stays put while those edges move, so its depth changes by that edge's shift.", "The level (+1/−1) takes more than one electron at once, but there the charge 0 lies 0.06 eV higher, so near that a negative U isn't shown.", "At a charge of −1, it has 3 Zn at 2.33 to 2.69 Å, 1 As at 2.35 Å and 1 Sr at 3.03 Å, and one As atom has moved 0.7 Å away from it. At a charge of +1, it has 5 Zn at 2.40 to 3.31 Å, 2 As at 2.42 to 2.54 Å and 1 Sr at 3.31 Å, and one Zn atom has moved 0.8 Å away from it.", "At a charge of +3 it or the atoms near it can rearrange, but the best such structure that was found misses being stable by 0.27 eV where it comes nearest: it has 6 As at 2.69 to 3.11 Å and 6 Zn at 2.77 to 2.93 Å.", "From its element at 0 K, whatever else that would form, it costs 0.04 eV less.", "At a charge of 0 the defect can capture a hole from the valence-band top, which frees 0.61 eV. The atoms then move, by 5.2 amu^½ Å in mass-weighted distance, and give 0.48 eV to phonons, so the emission peaks at 0.13 eV. Of that relaxation, 0.06 eV is the correction for the cell's size, mostly for the ions' polarisation beyond it. The motion and its forces are only those within the cell. By the forces that set off that motion, the phonons' mean energy is 15 meV, and so the Huang–Rhys factor is 32. That makes the band 0.20 eV wide at half its height in the cold, and 0.38 eV at 300 K. The two states' parabolas cross 0.01 eV up, which is the classical barrier to capture without light. Any error in HSE06's gap passes into these energies. This capture is at the level (+1/0), 0.61 eV above the valence-band top and 0.53 eV below the conduction-band bottom. That isn't among the levels above, since the state at a charge of 0 misses being stable by 0.06 eV where it comes nearest. In that state, with one unpaired electron and 58% of the atoms' spin on two As, it has 1 As at 2.34 Å and 3 Zn at 2.35 to 2.82 Å, and one Zn atom has moved 0.7 Å away from it. Stiff modes rule the phonons' mean energy, so the Huang–Rhys factor is a lower bound. By these energies so much of what the capture frees goes to phonons that it would hardly give light, so its peak and width are only for information. In our tests in GaN, this method's emission peaks were 0.15 to 0.9 eV too low.", "With the Fermi level at the valence-band top, the formation energy is 7.60 eV at a charge of −3. By these runs that charge is never stable, and in a larger cell the defect may not keep it.", "At a charge of −2, where it isn't stable, the last carriers may be the band's own, which only so small a cell holds near the defect. Each charge's spin was chosen at a k-point that splits degenerate levels, and in PBEsol unless another came close there, so a higher one may be the true one. Only its likeliest places were calculated, so a lower one may have been missed. Only the nearest neighbours are listed, so longer bonds may be left out.", "The remaining notes are on the crystal's structure and ground state.", "Learned potentials relaxed some other structures of this formula and put them higher, and DFT didn't calculate them, so one may still be lower.", "At its size, the gap in r²SCAN is typically 20 to 40% too narrow, by our tests, and can be under half the real one."]}, "run_times": {"this_property": ["Our DFT code, r²SCAN single point (5 atoms, 144 k-points): 5 s on 4 vCPUs (Intel Xeon 6975P-C).", "Our DFT code, HSE06 single point with band energies (5 atoms, 196 k-points, bands at 2 k-points): 94 s on 16 vCPUs (AMD EPYC 7R43).", "Our DFT code, r²SCAN single point with band energies (5 atoms, 196 k-points, bands at 4 k-points): 3 s on 4 vCPUs (Intel Xeon 6975P-C).", "Our DFT code, r²SCAN DFPT Γ-point phonons, permittivity and Born charges with their ground state (5 atoms, 375 k-points, further k-points of its own for the field's response): 43 s on 16 vCPUs (AMD EPYC).", "pydefect, finite-size charge corrections, 31 runs: 2 to 4 s each on 4 vCPUs, summing to 72 s.", "Its runs, timed or not, include those on the perfect crystal, and any on an element, but not those behind its hull of competing phases."]}}